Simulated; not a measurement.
{"formula": "Ca3MnN3", "space_group": "P6_3/m", "property": "band gap and magnetic moments under pressure", "method": {"name": "r²SCAN, from cells of slightly less and more volume with the shape and atoms relaxed, at 0 K", "program": "dft", "known_error": "In our tests of r²SCAN on nine mostly stiff crystals without moments, the gap's dE/d ln V was on average 1.0 eV from the measured one and its dE/dP 7 meV per GPa, though a soft crystal's error per GPa can be many times that, and those tests say nothing of a magnet's slopes."}, "notes": ["The remaining notes are on the crystal's structure and ground state.", "r²SCAN can choose the wrong magnetic order, or give one to a crystal that really has none."], "caution": "Some of these results are doubtful; see the notes after them.", "values": {"gap_slope_with_pressure_meV_per_GPa": -2.1, "gap_slope_with_log_volume_eV": 0.18, "least_direct_gap_slope_with_log_volume_eV": 0.18, "log_moment_slope_with_log_volume": 0.5, "hydrostatic_bulk_modulus_GPa": 86.9}, "structure": {"cell": {"a": 7.161, "c": 5.005}, "sites": [["Ca", "6h", 0.3665, 0.0947, 0.25], ["Mn", "2c", "1/3", "2/3", 0.25], ["N", "6h", 0.1118, 0.7116, 0.25]], "relaxed_in": "r²SCAN", "starting_structure": "a calculated one from the Open Quantum Materials Database"}, "ground_state": {"method": "r²SCAN", "program": "dft", "energy_above_hull_meV_per_atom": 24, "band_gap_eV": 0.27, "magnetic_order": "antiferromagnetic"}, "notes_on_the_results": {"notes": ["With 1% less and more volume (steps of 0.01 in ln V), and the shape and atoms relaxed, in the same magnetic order, the pressure changes by +0.89 and −0.85 GPa, which is a bulk modulus of 86.9 GPa. Each 1% of volume changes a by 0.37% and c by 0.27%.", "The r²SCAN gap changes by −2 meV when squeezed and by +2 meV when stretched, so dE/d ln V is 0.18 eV and dE/dP is −2.1 meV per GPa.", "The gap stays direct, so the least direct gap has nearly the same slope.", "The integral of the spin density's size, which is 0.35 μB per atom, changes by −0.50% when squeezed and by +0.50% when stretched, so d ln m/d ln V is 0.50.", "A slope of under 1 eV in the volume is within the method's error, so even its sign is unsure.", "The remaining notes are on the crystal's structure and ground state.", "The crystal lies 24 meV per atom above another structure of this formula, one from the Materials Project in space group Cmcm.", "Calculated moments can open a gap as narrow as this crystal's in one that is really a metal, as r²SCAN's do in TaSe₂, though a real gap may also be wider."]}, "run_times": {"this_property": ["r²SCAN relaxation in a fixed cell, 5 runs (14 atoms, 216 k-points, spin-polarised): from 12 s (1 step) to 30 s (2 steps) on 16 vCPUs, summing to 2.0 min.", "r²SCAN single point with band energies, 3 runs (14 atoms, 216 k-points, bands at 98 k-points, spin-polarised): 27 to 33 s each on 16 vCPUs, summing to 88 s.", "Together these used 56 vCPU-minutes."]}}